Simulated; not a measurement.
{"formula": "CrAsO4", "space_group": "Imma", "property": "refractive index and optical absorption", "method": {"name": "r²SCAN+U by independent particles, moved to HSE06's gap, without excitons, local fields, phonons or spin–orbit coupling", "program": "dft", "known_error": "We have no test on magnets, and in our tests on 54 other crystals with direct gaps over 1.2 eV, it missed the refractive index measured below the gap by 3% on average."}, "notes": ["In a magnet one shift for all transitions is crude, and those within an ion's own shell, which colour many such crystals, are missing. Its magnetic order, with its orbitals, has less symmetry than the given structure, and so adds to any difference between polarisations. Domains, or warmth, would average that part out.", "The onsets share the error of HSE06's gap. In our tests on 44 magnetic insulators of 3d metals, HSE06 missed the measured gap, mostly an edge of absorption, by 0.7 eV on average, and was usually too wide.", "Coordinates of k are in the reciprocal axes of the conventional cell.", "The remaining notes are on the crystal's structure and ground state.", "A real form can lie above another if it is made at high pressure or temperature. DFT can also misrank two forms, as r²SCAN puts rutile above anatase, and hcp Co above bcc.", "In our tests on oxides, the gap in r²SCAN with a U missed measured ones by 0.5 eV on average, and was about as often too wide as too narrow.", "r²SCAN+U can choose the wrong magnetic order, or give one to a crystal that really has none."], "caution": "The crystal's structure or ground state is in some doubt; see the notes after the results.", "values": {"refractive_index_at_long_wavelengths": 1.84, "electronic_permittivity": 3.39, "refractive_index_at_589_nm": 1.87, "refractive_index_at_589_nm_by_polarisation": {"along a": 1.82, "along b": 1.91, "along c": 1.89}, "birefringence_at_long_wavelengths": 0.093, "birefringence_at_589_nm": 0.097, "abbe_number": 37, "onset_of_direct_absorption_at_1_per_μm_eV": 4.7, "onset_above_band_gap_eV": 0.22, "onset_of_direct_absorption_at_10_per_μm_eV": 5.84, "direct_absorption_at_589_nm_per_μm": 0, "efficiency_of_an_ideal_solar_cell_0.5_μm_thick_by_direct_absorption_percent": 0.0}, "structure": {"cell": {"a": 10.622, "b": 13.338, "c": 6.499}, "sites": [["Cr", "4a", 0, 0, 0], ["Cr", "8g", 0.25, 0.1357, 0.25], ["As", "4e", 0, 0.25, 0.061], ["As", "8g", 0.25, 0.5742, 0.25], ["O", "8h", 0, 0.144, 0.9248], ["O", "8i", 0.1287, 0.25, 0.2199], ["O", "16j", 0.1357, 0.0184, 0.2078], ["O", "16j", 0.2146, 0.1414, 0.5452]], "relaxed_in": "r²SCAN+U (U = 1 eV on Cr)", "starting_structure": "a calculated one from the Materials Project"}, "ground_state": {"method": "r²SCAN+U", "program": "dft", "energy_above_hull_meV_per_atom": 17, "magnetic_order": "ferrimagnetic", "kind_of_order_is_decided_in_this_method": false}, "notes_on_the_results": {"notes": ["Every transition is moved up by 1.55 eV, which makes the least direct gap 4.49 eV, as in HSE06. That is also its band gap, to within 0.02 eV.", "The transition across r²SCAN+U's least direct gap, at a point near k = (0.72, 0, 0.34), is forbidden or nearly so: its Kane energy 2|p|²/m is under 0.01 eV. The first transition at that point whose mean Kane energy is 1 eV or more lies 1.93 eV higher.", "Some polarisation reaches 1 per μm at 4.66 eV, and at 4.80 eV all of them do, a spread of 0.13 eV. By axis, it is first reached at 4.66 eV along a, 4.80 eV along b and 4.69 eV along c.", "Up to 11 eV, the mean ε₂, smoothed, has a peak of 4.6 at 7.9 eV.", "The remaining notes are on the crystal's structure and ground state.", "The crystal lies 17 meV per atom above another structure of this formula, one from our own calculations in space group Pbcn.", "The magnetic order is undecided, since the lowest states are too close to rank with confidence.", "The gap depends on the order: in r²SCAN+U and on the same k-points, another state, with opposed spins and no net moment, has a gap that is 0.16 eV narrower."]}, "run_times": {"this_property": ["HSE06 single point with band energies (36 atoms, 24 k-points, bands at 4 k-points, spin-polarised): 90 s on 32 vCPUs (AMD EPYC).", "r²SCAN+U single point with independent-particle optics, 2 runs (36 atoms, 96 k-points, spin-polarised): 2.7 min (1 k-point for the optics, 85 empty bands) and 44 min (132 empty bands) on 16 vCPUs (AMD EPYC).", "Together these used 13 vCPU-hours."]}}